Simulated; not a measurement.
{"formula": "MgHf2Zn3", "space_group": "P4/mmm", "property": "surface energy and work function", "of": {"face": "(0 0 1)", "terminations": ["Mg, with Zn at 1.80 Å beneath it as cut", "Zn, with Hf at 1.89 Å, Zn at 3.80 Å and Hf at 5.70 Å beneath it as cut"]}, "method": {"name": "r²SCAN on a slab", "program": "dft", "known_error": "In our r²SCAN tests, work functions were 0.2 eV too low on average and up to 0.7 (37 faces of 16 crystals), and five elements' mean surface energies within 21% of measurement; compounds' are untested."}, "notes": ["The surface stress is rough: in our test on one face of a metal, it went from 0.8 to 1.9 N/m with the mesh and the thickness.", "The cut breaks 42.7 Mg–Zn (2.82 Å) bonds per nm², for the two new faces together.", "The slab's two sides differ, so its energy and stress are their means, and any pair of numbers is in the order of the terminations.", "The slab is bare and stoichiometric. A learned potential (PET-OMat) chose its cut and starting positions, from which r²SCAN relaxed it, with its middle held. A reconstruction may have been missed, and no other thickness was tried.", "The values leave out spin–orbit coupling."], "structure": {"cell": {"a": 3.06, "c": 11.201}, "sites": [["Mg", "1a", 0, 0, 0], ["Hf", "2g", 0, 0, 0.3301], ["Zn", "1d", 0.5, 0.5, 0.5], ["Zn", "2h", 0.5, 0.5, 0.161]], "relaxed_in": "r²SCAN", "starting_structure": "a calculated one from the Alexandria database", "slab": {"atoms": 6, "thickness_A": 11.2, "surface_cell": {"a": 3.06, "b": 3.06, "gamma": 90.0}}}, "values": {"mean_surface_energy_J_per_m2": 0.98, "work_function_eV": [3.54, 3.84], "mean_tensile_surface_stress_averaged_over_directions_N_per_m": -0.1, "outer_atoms_move_out_from_slab_middle_A": [{"Mg": -0.07}, {"Zn": -0.14}]}, "ground_state": {"method": "r²SCAN", "program": "dft", "energy_above_hull_meV_per_atom": 57, "magnetic_order": "none"}, "run_times": {"this_property": ["The learned potential PET-OMat, first guess at the structure, which DFT may not use (6 atoms): 15 s on 4 vCPUs (AMD EPYC).", "The learned potential PET-OMat, screening and relaxations of candidate slabs, 3 runs (at most 112 atoms): from 55 s (1 face) to 3.6 min (14 faces) on 16 vCPUs, summing to 5.6 min.", "r²SCAN relaxation in a fixed cell (6 atoms, 144 k-points, cell with vacuum, 4 steps): 23 s on 4 vCPUs (Intel Xeon).", "r²SCAN relaxation in a fixed cell, 5 runs (cell with vacuum): from 53 s (30 atoms, 48 k-points, 5 steps) to 77 s (60 atoms, 24 k-points, 5 steps) on 16 vCPUs (AMD EPYC), summing to 5.2 min.", "r²SCAN single point, 4 runs (6 atoms): from 40 s (1,944 k-points) to 93 s (1,980 k-points) on 4 vCPUs (Intel Xeon), summing to 3.9 min.", "r²SCAN single point, 6 runs: from 21 s (12 atoms, 1,188 k-points) to 72 s (30 atoms, 90 k-points, cell with vacuum) on 16 vCPUs, summing to 5.4 min.", "Together these used 4.6 vCPU-hours.", "These runs were for 6 cuts of its faces together."]}}